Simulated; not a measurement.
{"formula": "Cs2MnSnS4", "space_group": "Fddd", "property": "orbital make-up of the electronic states", "method": {"name": "r²SCAN+rVV10, with Löwdin's projections of the states", "program": "our DFT code", "known_error": "In our tests on 61 crystals, our DFT code and VASP agreed within 0.05 eV on a centre and 1 point on a share nine times in ten, but another choice of orbitals often changes a share by 10 to 60% of itself, and typically moves a centre by 0.1 eV, or by 0.3 for an early metal's d and 0.7 for a metal's p."}, "notes": ["Our DFT code projects the states on free atoms' orbitals, made orthogonal by Löwdin's method, and our own script averages over energy, so counts and shares are approximate.", "A shell's centre is the mean energy of the middle 80% of its filled states, over all its element's atoms, and its marks are the means around their 10% and 90% points. Its count includes its share of the bonds, so a formally empty shell has one too.", "Energies are from the valence-band top, and states are counted down to −12 eV, or −17 for Cs 5p, Sn 5s, Sn 5p and S 3p. A shell may have gaps between its marks, so its centre is a mean and needn't be a level. Weight in a distant band can pull a mark far out, and the centre too.", "The shares of the highest filled and the lowest empty state are means over any states that are degenerate with them. Those within 0.3 eV can differ, since a flatter band nearby can outweigh that state.", "The rest of the states lies in shells that aren't named, such as most elements' outer s, or in no orbital, as between the atoms. At the lowest empty state it is so large that the named shells are a poor description. Most metals' empty p shells aren't projected on, so their neighbours' counts and shares take in part of that weight.", "The empty d shell of Cs isn't projected on, so the other atoms' shares take in part of that weight.", "These states are calculated without spin–orbit coupling, which would split Cs 5p and Sn 5p.", "The remaining notes are on the crystal's structure and ground state.", "Without a U, the gap in r²SCAN+rVV10 of a compound with moments on an open d shell can be several times too narrow.", "r²SCAN+rVV10 can choose the wrong magnetic order, or give one to a crystal that really has none."], "structure": {"origin_choice": 2, "cell": {"a": 6.132, "b": 13.853, "c": 24.158}, "sites": [["Cs", "16g", 0.125, 0.125, 0.4457], ["Mn", "8a", 0.125, 0.125, 0.125], ["Sn", "8b", 0.125, 0.125, 0.625], ["S", "32h", 0.1197, 0.2791, 0.9295]], "relaxed_in": "r²SCAN+rVV10", "starting_structure": "a calculated one from the Alexandria database"}, "values": {"filled_shells": {"Cs 5p": {"electrons_per_atom": 6.0, "centre_eV": -8.06, "lower_mark_eV": -8.2, "upper_mark_eV": -7.9}, "Mn 3d": {"electrons_per_atom": 5.3, "centre_eV": -2.21, "lower_mark_eV": -3.5, "upper_mark_eV": -0.3}, "Sn 5s": {"electrons_per_atom": 1.2, "centre_eV": -8.52, "lower_mark_eV": -13.3, "upper_mark_eV": -6.2}, "Sn 5p": {"electrons_per_atom": 2.1, "centre_eV": null, "lower_mark_eV": null, "upper_mark_eV": -2.8}, "S 3p": {"electrons_per_atom": 4.9, "centre_eV": -2.07, "lower_mark_eV": -4.2, "upper_mark_eV": -0.6}}, "shares_within_0.3_eV_of_the_valence_band_top_percent": {"S 3p": 64, "Mn 3d": 31, "the rest": 4}, "shares_within_0.3_eV_of_the_conduction_band_bottom_percent": {"S 3p": 35, "Sn 5s": 24, "Mn 3d": 10, "Sn 5p": 1, "the rest": 30}, "shares_of_the_highest_filled_state_percent": {"S 3p": 66, "Mn 3d": 30, "the rest": 3}, "shares_of_the_lowest_empty_state_percent": {"S 3p": 33, "Sn 5s": 22, "Mn 3d": 5, "the rest": 40}}, "ground_state": {"method": "r²SCAN+rVV10", "program": "our DFT code", "energy_above_hull_meV_per_atom": 18, "magnetic_order": "antiferromagnetic"}, "notes_on_the_results": {"notes": ["Part of Sn 5p lies far down, among the s bands, which pull its lower mark down to −12.2 eV, and can pull its centre too, which comes out at −5.94 eV, so neither is given as a value.", "The highest energy at which Cs 5p holds most of the states is −7.86 eV, and the next band begins 1.20 eV above that."]}, "run_times": {"this_property": ["Our DFT code, r²SCAN+rVV10 single point with density of states (32 atoms, 36 k-points, 200-point k-mesh for the density of states, spin-polarised): 6.2 min on 16 vCPUs (Intel Xeon)."]}}